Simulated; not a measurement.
{"formula": "Ni12Al3Sb", "space_group": "P4/mmm", "property": "Bader charges", "method": {"name": "r²SCAN, with Bader's analysis of the density", "program": "our DFT code", "known_error": "In our tests on over 100 crystals, our DFT code's and VASP's mean charges of an element differed by 0.01 e in the median, and by about 0.3 e at most, in perchlorates, where our DFT code's match a calculation with all the electrons."}, "notes": ["Sites are numbered by element in the order of the structure's list, and are given only where an element's atoms differ by 0.05 e or more.", "A Bader charge is not an oxidation state: in a salt it's usually smaller, and in an alloy it also counts how the atoms share the space.", "Our own script averages the atoms' charges, and gives any maximum of the density on a bond between two like atoms of a non-metal or metalloid to those atoms.", "Electrons between the atoms, as in an electride, count as an atom's unless the density has a maximum there.", "The values leave out spin–orbit coupling."], "caution": "The crystal's structure or ground state is in some doubt; see the notes after the results.", "structure": {"cell": {"a": 3.577, "c": 14.207}, "sites": [["Ni", "1a", 0, 0, 0], ["Ni", "1b", 0, 0, 0.5], ["Ni", "2g", 0, 0, 0.2449], ["Ni", "4i", 0, 0.5, 0.1218], ["Ni", "4i", 0, 0.5, 0.3661], ["Al", "1c", 0.5, 0.5, 0], ["Al", "2h", 0.5, 0.5, 0.2426], ["Sb", "1d", 0.5, 0.5, 0.5]], "relaxed_in": "r²SCAN", "starting_structure": "a calculated one from the Alexandria database"}, "values": {"mean_charges_e": {"Ni": -0.54, "Al": 2.02, "Sb": 0.37}, "charges_of_unlike_sites_e": {"Ni1": -0.6, "Ni2": -0.18, "Ni3": -0.58, "Ni4": -0.72, "Ni5": -0.4}, "mean_basin_volumes_Å3": {"Ni": 12.6, "Al": 5.1, "Sb": 15.6}}, "ground_state": {"method": "r²SCAN", "program": "our DFT code", "energy_above_hull_meV_per_atom": 7, "magnetic_order": "antiferromagnetic", "kind_of_order_is_decided_in_this_method": false}, "notes_on_the_results": {"notes": ["The remaining notes are on the crystal's structure and ground state.", "The magnetic order is undecided, since the lowest states are too close to rank with confidence. DFT often gives a metal weak moments that the real one lacks, so this one's may not be real."]}, "run_times": {"this_property": ["Our DFT code, r²SCAN single point with Bader charges (32 atoms, 676 k-points, spin-polarised): 2.6 min on 16 vCPUs (AMD EPYC)."]}}